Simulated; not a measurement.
{"formula": "SbSiSe3", "space_group": "R-3", "property": "dielectric response", "method": {"name": "r²SCAN perturbation theory for the field, and r²SCAN+rVV10 finite displacements for the vibrations, at 0 K", "program": "dft", "known_error": "In our tests against measurements, in r²SCAN, electronic permittivities of main-group and closed-shell compounds were typically 4% too high (65 crystals), and static ones from 20 to 40 were 16% off (20, mostly measured at room temperature)."}, "notes": ["In our tests on crystals that have gaps under 1.5 eV and no Pb or Bi, the electronic permittivity was up to 40% off.", "The indices and the reflectance, at normal incidence, hold well below the gap and above the vibrations, and the polarisability is by Clausius and Mossotti's relation. A single permittivity is a mean over directions, and the single index and the reflectance follow from the mean electronic permittivity. The principal indices are listed lowest first, and the birefringence is their spread.", "Tensors have x along a and y in the plane of a and b, and a Born tensor is that of the atom at its site's listed position, with a row for each direction of the field.", "The listed frequencies are harmonic, at Γ and transverse, with each degenerate set given once. Stability away from Γ wasn't calculated.", "The values leave out spin–orbit coupling.", "The remaining notes are on the crystal's structure and ground state.", "Without spin–orbit coupling, a narrow gap in r²SCAN+rVV10 of a compound of Sb, Te, Hg or Tl can be too wide as well as too narrow."], "caution": "Some of these results are doubtful; see the notes after them.", "structure": {"cell": {"a": 6.701, "c": 20.375}, "sites": [["Sb", "6c", 0, 0, 0.1663], ["Si", "6c", 0, 0, 0.4439], ["Se", "18f", 0.0004, 0.3259, 0.5902]], "relaxed_in": "r²SCAN+rVV10", "starting_structure": "a guess, made by putting other elements into a known structure and scaling its cell"}, "values": {"static_permittivity": 30.1, "electronic_permittivity": 11.1, "ionic_permittivity": 19.0, "refractive_index": 3.33, "principal_refractive_indices": [2.714, 3.599, 3.599], "birefringence": 0.885, "reflectance_below_the_gap": 0.29, "electronic_polarisability_Å3_per_formula_unit": 24.3, "static_permittivity_tensor": [[41.1, 0, 0], [0, 41.1, 0], [0, 0, 8.09]], "electronic_permittivity_tensor": [[13.0, 0, 0], [0, 13.0, 0], [0, 0, 7.37]], "born_charges_e": [{"site": "Sb", "mean": 4.79, "tensor": [[6.2, 0.06, 0], [-0.06, 6.2, 0], [0, 0, 1.98]]}, {"site": "Si", "mean": 2.16, "tensor": [[3.3, -0.06, 0], [0.06, 3.3, 0], [0, 0, -0.11]]}, {"site": "Se", "mean": -2.32, "tensor": [[-3.04, 0.22, -0.48], [0.22, -3.29, 0.93], [-0.26, 0.44, -0.62]]}], "infrared_active_frequencies_cm-1": [92, 105, 112, 120, 141, 191, 285, 403], "permittivity_that_each_adds": [16.4, 1.49, 0.07, 0.0, 0.12, 0.17, 0.0, 0.72], "other_optical_frequencies_cm-1": [36, 57, 93, 107, 130, 143, 149, 200, 390, 542], "highest_polar_longitudinal_frequency_cm-1": 421}, "ground_state": {"method": "r²SCAN+rVV10", "program": "dft", "energy_above_hull_meV_per_atom": 24, "magnetic_order": "none"}, "notes_on_the_results": {"notes": ["The least direct gap is only 0.73 eV in r²SCAN, whose gaps are usually too narrow, so the electronic permittivity and the figures that follow from it may be too large. In our tests r²SCAN's ε∞ was 7% above measurement in GaAs, but 29% in Cu₂O, whose band edge has d states.", "Of the 19.0 that the ions add to the mean permittivity, 16.4 comes from the vibration at 92 cm⁻¹ (kinetic energy 63% Se and 36% Sb). The polar vibrations' mean frequency, weighted by what each adds and taken over inverse squares, is 95 cm⁻¹.", "The lowest optical vibration's kinetic energy is 99% Sb, and the highest one's 98% Si.", "The structure's symmetry forbids piezoelectricity."]}, "run_times": {"this_property": ["r²SCAN+rVV10 finite-difference Γ-point phonons with their ground state (10 atoms, 196 k-points): 1.7 min on 16 vCPUs (AMD EPYC).", "r²SCAN DFPT permittivity and Born charges with their ground state (10 atoms, 196 k-points, 8×8×8 k-mesh for the density and further k-points of its own for the field's response): 3.0 min on 16 vCPUs (AMD EPYC).", "Together these used 76 vCPU-minutes."]}}